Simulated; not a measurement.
{"formula": "Nb5VW4", "space_group": "P4/mmm", "property": "plasma frequency and Fermi velocity", "method": {"name": "r²SCAN", "program": "The DFT code and BoltzTraP2 26.3.1", "known_error": "In our tests on 28 metals, its plasma frequencies missed the measured ones by 13% in the median and were mostly too high, most of all in the magnets Fe and FeSn, at 1.7 and 2.6 times the measured."}, "notes": ["BoltzTraP2 interpolated the bands from 7329 irreducible k-points. The sums over the Fermi surface are at 300 K, without spin–orbit coupling. The plasma frequency is Drude's, unscreened. All electrons are taken to have one mean free path λ, which isn't calculated. Correlations that make electrons heavier are left out.", "These are the figures of the magnetic order that is given, and can change much with that order.", "The remaining notes are on the crystal's structure and ground state.", "r²SCAN can give a metal moments that are too large, or that the real one lacks, and can choose the wrong order."], "structure": {"cell": {"a": 3.227, "c": 16.065}, "sites": [["Nb", "1a", 0, 0, 0], ["Nb", "2g", 0, 0, 0.201], ["Nb", "2g", 0, 0, 0.4005], ["V", "1d", 0.5, 0.5, 0.5], ["W", "2h", 0.5, 0.5, 0.1005], ["W", "2h", 0.5, 0.5, 0.3023]], "relaxed_in": "r²SCAN", "starting_structure": "a calculated one from the Alexandria database"}, "values": {"plasma_frequency_eV": 5.36, "rms_fermi_velocity_1e5_m_per_s": 4.87, "resistivity_times_mean_free_path_1e-16_ohm_m2": 9.29, "lowest_plasma_frequency_eV": 4.2, "highest_plasma_frequency_eV": 5.86, "resistivity_times_mean_free_path_along_best_axis_1e-16_ohm_m2": 7.77, "resistivity_times_mean_free_path_along_worst_axis_1e-16_ohm_m2": 15.2}, "ground_state": {"method": "r²SCAN", "program": "dft", "energy_above_hull_meV_per_atom": 46, "magnetic_order": "antiferromagnetic"}, "notes_on_the_results": {"notes": ["The plasma frequency is 5.86 eV in the ab plane and 4.20 along c, with a root mean square of 5.36. On their own k-mesh, these sums have 0.78 states per eV and atom at the Fermi level.", "The resistivity times λ is 7.77 × 10⁻¹⁶ Ω m² in the ab plane and 15.2 along c, with a harmonic mean of 9.29."]}, "run_times": {"this_property": ["r²SCAN single point with band energies, 43 runs (20 atoms, 256 k-points, spin-polarised): from 30 s (bands at 30 k-points) to 3.7 min (bands at 320 k-points) on 16 vCPUs, summing to 76 min.", "BoltzTraP2, band interpolation and Boltzmann transport, 6 runs (20 atoms): from 11 s (42 bands, 72 irreducible k-points) to 82 s (44 bands, 2,772 irreducible k-points) on 4 vCPUs (Intel Xeon), summing to 2.7 min.", "BoltzTraP2, band interpolation and Boltzmann transport (20 atoms, 44 bands, 7,329 irreducible k-points): 4.9 min on 32 vCPUs (Intel Xeon).", "Together these used 23 vCPU-hours."]}}